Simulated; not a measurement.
{"formula": "Ag2PdCr2O6", "space_group": "C2/m", "property": "refractive index and optical absorption", "method": {"name": "r²SCAN+U by independent particles, moved to HSE06's gap, without excitons, local fields, phonons or spin–orbit coupling", "program": "dft", "known_error": "We have no test on magnets, and in our tests on 54 other crystals with direct gaps over 1.2 eV, it missed the refractive index measured below the gap by 3% on average."}, "notes": ["In a magnet one shift for all transitions is crude, and those within an ion's own shell, which colour many such crystals, are missing.", "The onsets share the error of HSE06's gap. In our tests on 44 magnetic insulators of 3d metals, HSE06 missed the measured gap, mostly an edge of absorption, by 0.7 eV on average, and was usually too wide.", "Coordinates of k are in the reciprocal axes of the conventional cell.", "The remaining notes are on the crystal's structure and ground state.", "In our tests on oxides, the gap in r²SCAN with a U missed measured ones by 0.5 eV on average, and was about as often too wide as too narrow.", "r²SCAN+U can choose the wrong magnetic order, or give one to a crystal that really has none."], "caution": "Some of these results are doubtful; see the notes after them.", "structure": {"cell": {"a": 5.185, "b": 8.944, "c": 6.387, "beta": 104.16}, "sites": [["Ag", "4g", 0, 0.1656, 0], ["Pd", "2c", 0, 0, 0.5], ["Cr", "4h", 0, 0.3384, 0.5], ["O", "4i", 0.3851, 0, 0.6625], ["O", "8j", 0.1191, 0.1685, 0.3366]], "relaxed_in": "r²SCAN+U (U = 1 eV on Cr)", "starting_structure": "a calculated one from the Alexandria database"}, "values": {"refractive_index_at_long_wavelengths": 2.4, "electronic_permittivity": 5.75, "refractive_index_at_589_nm": 2.58, "refractive_index_at_589_nm_by_polarisation": {"nearly perpendicular to the ab plane": 2.42, "along b": 2.63, "at 8° from a": 2.67}, "birefringence_at_long_wavelengths": 0.192, "birefringence_at_589_nm": 0.253, "abbe_number": null, "onset_of_direct_absorption_at_1_per_μm_eV": 2.8, "onset_above_band_gap_eV": 0.52, "onset_of_direct_absorption_at_10_per_μm_eV": 3.05, "direct_absorption_at_589_nm_per_μm": 0, "efficiency_of_an_ideal_solar_cell_0.5_μm_thick_by_direct_absorption_percent": 5.6}, "ground_state": {"method": "r²SCAN+U", "program": "dft", "energy_above_hull_meV_per_atom": 43, "magnetic_order": "antiferromagnetic"}, "notes_on_the_results": {"notes": ["Every transition is moved up by 1.27 eV, which makes the least direct gap 2.77 eV, as in HSE06. The band gap in HSE06 is 2.28 eV, and without phonons nothing is absorbed between the two.", "The transition across r²SCAN+U's least direct gap, at a point near k = (0.3, 1, −0.42), is weak: its Kane energy 2|p|²/m is 0.04 eV, as a mean over polarisations. No transition at that point up to 3.0 eV higher has a mean Kane energy of 1 eV.", "Some polarisation reaches 1 per μm at 2.78 eV, and at 2.99 eV all of them do, a spread of 0.21 eV. The first polarisation lies at 31° from c and the last at 39° from a, 84° apart.", "Up to 10 eV, the mean ε₂, smoothed by 0.1 eV, has peaks of 5.8 at 3.6 eV, 6.2 at 5.2 eV and 7.4 at 6.4 eV.", "The mean index rises by 0.1948 from 656 to 486 nm, for an Abbe number of 8.1, which doesn't count, since with phonons the crystal would absorb some of that light across its indirect gap.", "Sunlight (AM1.5G) offers 9.3 mA/cm² above the band gap of 2.28 eV, of which a film 500 nm thick on a mirror, with no reflection at its front, absorbs 3.1 by direct transitions. With only the radiative loss of a perfect absorber with that gap, a film's efficiency would be 5.6%. With so indirect a gap a real film also absorbs with a phonon's help, as silicon does, and could be far more efficient."]}, "run_times": {"this_property": ["HSE06 single point with band energies (11 atoms, 48 k-points, bands at 4 k-points, spin-polarised): 38 s on 16 vCPUs (AMD EPYC).", "r²SCAN+U single point with independent-particle optics (11 atoms, 252 k-points, 126-point k-mesh for the optics, 108 bands, k·p interpolation between the k-points, spin-polarised): 58 s on 16 vCPUs (AMD EPYC).", "r²SCAN+U single point with independent-particle optics (11 atoms, 252 k-points, 1 k-point for the optics, 30 empty bands, spin-polarised): 47 s on 16 vCPUs (AMD EPYC).", "Together these used 38 vCPU-minutes."]}}